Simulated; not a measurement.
{"formula": "CaNiSi", "space_group": "C2/m", "property": "electric field gradients and quadrupole couplings", "method": {"name": "r²SCAN", "program": "our DFT code", "known_error": "In our tests on 74 crystals, 83 quadrupole couplings of various elements lay typically 10% from the measured ones, and within 25% four times in five, though small ones can be far off."}, "notes": ["The gradients are for atoms at rest. Vzz is the tensor's principal value of largest size. A coupling is the size of eQVzz/h, for the isotope's tabulated quadrupole moment Q (Stone, IAEA, INDC(NDS)-0833, 2021).", "The gradient at Ni is less sure than the known error says. In our repeats of gradients over 0.3 × 10²¹ V/m² that passed our other checks, our DFT code's and VASP's sizes differed by over a quarter at 17 of 48 sites of Ni and 12 of 44 of Ir, against 4% of all others."], "caution": "Some of these results are doubtful; see the notes after them.", "structure": {"cell": {"a": 10.485, "b": 4.034, "c": 7.003, "beta": 130.37}, "sites": [["Ca", "4i", 0.0598, 0, 0.3268], ["Ni", "4i", 0.2668, 0, 0.1355], ["Si", "4i", 0.3425, 0, 0.8967]], "relaxed_in": "r²SCAN", "starting_structure": "a calculated one from the Alexandria database"}, "values": {"sites": {"Ca": {"Vzz_1e21_V_per_m2": -1.61, "asymmetry": 0.72, "Vzz_axis": "towards a neighbouring Ni", "isotope": "43Ca", "quadrupole_coupling_size_MHz": 1.59, "highest_NQR_line_MHz": 0.322}, "Ni": {"Vzz_1e21_V_per_m2": -2.49, "asymmetry": 0.12, "isotope": "61Ni", "quadrupole_coupling_size_MHz": 9.75, "highest_NQR_line_MHz": 4.89}, "Si": {"Vzz_1e21_V_per_m2": 3.7, "asymmetry": 0.69}}}, "ground_state": {"method": "r²SCAN", "program": "our DFT code", "energy_above_hull_meV_per_atom": 56, "magnetic_order": "none"}, "notes_on_the_results": {"notes": ["At Ni and Si, a coarser mesh of k-points may change the gradient by up to a quarter, or by 0.04 × 10²¹ V/m² where it is small.", "The remaining notes are on the crystal's structure and ground state.", "The crystal lies 56 meV per atom above another structure of this formula, one built by analogy with a form of CaPdSi, in space group P2_1/c."]}, "run_times": {"this_property": ["Our DFT code, r²SCAN single point with electric field gradients, 2 runs (6 atoms): 17 s (1,728 k-points) and 26 s (3,600 k-points) on 16 vCPUs (Intel Xeon)."]}}